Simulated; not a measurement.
{"material": "ZrGe₂ on CdZnTe₂(001)", "family": "semiconductors under one contact", "design": {"semiconductor": "CdZnTe2", "face": "(001)", "contact": "ZrGe2"}, "name": "ZrGe₂ on CdZnTe₂(001)", "semiconductor": "CdZnTe2", "semiconductor_face": "(001)", "contact": "ZrGe2", "contact_structure": "C49", "contact_space_group": "Cmcm", "spin": "none, so any magnetic order is left out", "terminating_element": null, "segregated_element": null, "method": "Periodic cells of alternating semiconductor and contact, each with two interfaces and its own orientation of the contact, which takes the strain. The learned potential PET-MAD chose each cell's endings and arrangement. Our DFT code then relaxed all but the semiconductor's middle in r²SCAN (PAW, 480 eV). A barrier joins r²SCAN's Fermi level to the bulk's HSE06 band edges through the electrostatic potential in that middle, with spin–orbit coupling in the valence edge. It and the interface energy are means of the cell's two interfaces. The interface energy is against the bulk semiconductor and the strained contact, whose strain energy is the learned potential's, at the chemical potentials given, which are in the middle of any range that is left free, and against the pure element for any added atoms. That with no reservoir has each cell at the potentials that favour it least, of those that the two crystals allow with the difference between the two mixed elements held as given. A relaxation has settled once its forces are under 0.12 eV/Å and the next step promises under 0.03 eV, or once they are under 0.35 eV/Å and two steps have gained under 0.03 eV.", "check_against_measurements": {"summary": "The calculated electron barriers were compared with 84 published values, for cleanly laid metals and a few silicides on 16 semiconductors, and their difference between two semiconductors under one contact was 0.42 eV off (root mean square), or 0.38 eV without two partly finished cases. Diamond, SiC, GaN and ZnO were then set aside, as their barriers had been 0.6 to 1.2 eV off in separate checks of changing the contact, and on the other eleven it was 0.30 eV off, against 0.58 eV for predicting none, with barriers that were 0.16 eV too low on average, and nearly 0.4 eV on ZnS, ZnTe and CdTe. The difference between two contacts on one III–V crystal was worse than predicting none, and so was that between two nitrides or other such compounds on Si or Ge. On Ge, counting a later comparison, six of the seven contacts that were calculated under 0.35 eV measure 0.49 to 0.60. The ordered alloys, InAs, GaSb, AlSb, AlP, BP, BAs, BeTe, CdSe, the polar faces of CdS, compound contacts on any of these but Si and Ge, hole barriers, interface energies and the effect of changing the face are unchecked.", "properties": {"electron barrier": {"bar": "missed, with an error in a change of 0.42 eV, against a bar of 0.40 and 1.50 for predicting no change, once two partly finished cases are counted", "least_change_taken_as_resolved": "0.45 eV"}}, "failed": {"a barrier's change between two contacts on one III–V crystal": "an error in a change of 0.22 eV, against a bar of 0.40 and 0.17 for predicting no change", "a barrier's change between two nitrides or other such compounds on Si or Ge": "an error in a change of 0.36 eV, against a bar of 0.40 and 0.26 for predicting no change"}}, "notes": ["with one cell, the barrier is that of the arrangement found, and another search could give a different one", "every interface is clean and at 0 K; the search lets the outer 3 to 4 Å of each crystal mix, which for a reactive metal can take up most or all of the contact, as that may be only 11 Å thick", "the search is short and can miss the lowest arrangement, and the barriers have no image lowering or band bending", "the k-mesh is shifted to leave out the zone's centre, so states at a band's very edge aren't sampled; a negative barrier means that the Fermi level lies in the band, and its size is rough", "VASP supplied the band edges' small steps from the k-mesh to the true extrema, and the spin–orbit shift", "the two mixed elements' chemical potentials differ as the energies of formation of CdTe and ZnTe do, or as nearly as the contact allows", "CdZnTe₂ is an ordered crystal, which stands for the alloy with equal parts", "a parent compound's calculated gap is 0.2 to 0.4 eV too narrow, so this crystal's is probably narrower than the real alloy's"], "caution": "Some of these results are doubtful; see the notes after them.", "electron_barrier_eV": 0.78, "hole_barrier_eV": 0.7, "hse06_band_gap_eV": 1.48, "interface_energy_J_per_m2": 0.37, "interface_energy_with_no_reservoir_J_per_m2": 1.22, "values_are": "means over the cells", "cells_without_a_result": 0, "barrier_standard_error_eV": 0.14, "barrier_standard_error_is": "from the 0.14 eV by which such a contact's cells usually scatter", "chemical_potentials_against_the_elements_eV": {"Cd": -0.56, "Zn": -0.56, "Te": -0.56, "Zr": -0.94, "Ge": -0.47}, "cells": [{"contact_face": "(010)", "contact_strains_percent": [5.9, 4.9], "area_angstrom2": 79.8, "formula": "Cd16Ge40Te37Zn16Zr26", "electron_barrier_eV": 0.78, "hole_barrier_eV": 0.7, "interface_energy_J_per_m2": 0.37, "k_mesh": [4, 4, 1], "largest_force_eV_per_angstrom": 0.049, "relaxation_settled": true, "thickest_mixed_layer_angstrom": 1.2, "contact_atoms": 66, "contact_atoms_over_3.6_angstrom_from_the_semiconductors": 47, "structure_from_the_learned_potential": {"lattice_angstrom": [[8.936, 0.0, 0.0], [0.0, 8.936, 0.0], [-0.135, 0.328, 44.767]], "species": ["Zr", "Zr", "Zr", "Zr", "Zr", "Ge", "Ge", "Ge", "Ge", "Ge", "Ge", "Ge", "Ge", "Ge", "Ge", "Zr", "Zr", "Zr", "Zr", "Zr", "Zr", "Te", "Te", "Te", "Te", "Cd", "Cd", "Cd", "Cd", "Te", "Te", "Te", "Te", "Zn", "Zn", "Zn", "Zn", "Te", "Te", "Te", "Te", "Cd", "Cd", "Cd", "Cd", "Te", "Te", "Te", "Te", "Zn", "Zn", "Zn", "Zn", "Te", "Te", "Te", "Te", "Cd", "Cd", "Cd", "Cd", "Te", "Te", "Te", "Te", "Zn", "Zn", "Zn", "Zn", "Te", "Te", "Te", "Te", "Cd", "Cd", "Cd", "Cd", "Te", "Te", "Te", "Te", "Zn", "Zn", "Zn", "Te", "Te", "Te", "Te", "Te", "Zr", "Zr", "Zr", "Zr", "Zr", "Zn", "Ge", "Ge", "Ge", "Ge", "Ge", "Ge", "Ge", "Ge", "Ge", "Ge", "Zr", "Zr", "Zr", "Zr", "Zr", "Ge", "Ge", "Ge", "Ge", "Ge", "Ge", "Ge", "Ge", "Ge", "Ge", "Zr", "Zr", "Zr", "Zr", "Zr", "Ge", "Ge", "Ge", "Ge", "Ge", "Ge", "Ge", "Ge", "Ge", "Ge"], "cartesian_positions_angstrom": [[5.294, 5.918, -18.533], [8.887, 7.742, -18.513], [3.504, 0.565, -18.505], [1.732, 4.144, -18.504], [7.116, 2.341, -18.506], [6.138, 8.6, -17.813], [8.029, 4.991, -17.798], [4.394, 3.234, -17.784], [2.649, 6.83, -17.753], [0.873, 1.519, -17.728], [6.195, 4.152, -16.07], [8.07, 0.516, -16.024], [0.832, 5.963, -16.002], [2.7, 2.323, -15.857], [4.412, 7.724, -15.801], [7.06, 6.821, -15.812], [5.422, 1.465, -15.733], [1.784, 8.64, -15.676], [3.472, 5.008, -15.681], [-0.019, 3.267, -15.475], [7.911, 8.941, -13.35], [6.772, 2.625, -13.336], [1.986, 4.342, -13.126], [7.116, 6.238, -13.088], [1.772, 8.858, -12.74], [2.285, 2.301, -11.148], [2.043, 6.479, -11.154], [6.798, 1.416, -10.715], [6.668, 7.616, -10.678], [4.338, 6.691, -9.399], [4.466, 2.228, -9.35], [0.114, 2.274, -9.283], [8.923, 6.688, -9.23], [0.046, 0.021, -7.826], [-0.007, 4.467, -7.797], [4.418, -0.022, -7.861], [4.477, 4.485, -7.869], [6.702, 8.936, -6.376], [6.702, 4.468, -6.376], [2.234, 0.0, -6.376], [2.234, 4.468, -6.376], [6.702, 6.702, -4.653], [6.702, 2.234, -4.653], [2.234, 6.702, -4.653], [2.234, 2.234, -4.653], [8.936, 6.702, -2.929], [0.0, 2.234, -2.929], [4.468, 6.702, -2.929], [4.468, 2.234, -2.929], [0.0, 0.0, -1.464], [0.0, 4.468, -1.464], [4.468, 0.0, -1.464], [4.468, 4.468, -1.464], [6.702, 8.936, 0.0], [6.702, 4.468, 0.0], [2.234, 0.0, 0.0], [2.234, 4.468, 0.0], [6.702, 6.702, 1.724], [6.702, 2.234, 1.724], [2.234, 6.702, 1.724], [2.234, 2.234, 1.724], [8.936, 6.702, 3.447], [0.0, 2.234, 3.447], [4.468, 6.702, 3.447], [4.468, 2.234, 3.447], [0.0, 0.0, 4.912], [0.0, 4.468, 4.912], [4.468, 0.0, 4.912], [4.468, 4.468, 4.912], [6.702, 8.936, 6.376], [6.702, 4.468, 6.376], [2.234, 0.0, 6.376], [2.234, 4.468, 6.376], [6.58, 6.701, 8.092], [6.637, 2.241, 8.068], [2.198, 6.687, 8.149], [2.504, 2.242, 8.092], [0.083, 2.326, 9.656], [4.416, 6.803, 9.886], [4.594, 2.025, 9.979], [8.798, 6.613, 9.874], [4.87, 4.447, 10.688], [8.582, 9.002, 10.836], [8.756, 4.067, 11.729], [2.486, 2.694, 13.215], [5.999, 4.482, 13.281], [7.883, 0.785, 13.341], [4.276, 8.06, 13.44], [0.726, 6.27, 13.479], [8.71, 3.593, 14.556], [5.196, 1.758, 14.608], [3.356, 5.431, 14.646], [6.938, 7.122, 14.641], [1.625, 8.899, 14.652], [2.464, 2.697, 15.781], [6.956, 2.665, 16.66], [7.79, 5.323, 16.7], [6.112, 8.95, 16.708], [8.755, 7.982, 16.712], [5.144, 6.289, 16.713], [2.489, 7.159, 16.735], [4.498, 3.704, 16.734], [0.478, 1.623, 16.744], [1.444, 4.692, 16.757], [3.534, 0.703, 16.762], [0.68, 6.28, 18.924], [4.282, 8.007, 18.929], [2.484, 2.682, 18.858], [7.804, 0.882, 18.915], [6.097, 4.463, 18.913], [1.588, 8.951, 19.604], [5.156, 1.793, 19.603], [3.384, 5.342, 19.606], [8.753, 3.56, 19.603], [6.952, 7.141, 19.634], [8.741, 8.05, 21.307], [3.378, 0.897, 21.271], [1.596, 4.467, 21.273], [6.956, 2.68, 21.295], [5.168, 6.247, 21.314], [0.704, 1.792, 21.944], [4.269, 3.567, 21.949], [2.479, 7.15, 21.951], [7.854, 5.355, 21.959], [6.058, 8.941, 21.959], [7.841, 0.886, 24.111], [2.486, 2.681, 24.11], [0.704, 6.252, 24.115], [6.06, 4.456, 24.109], [4.267, 8.043, 24.107], [1.594, 8.946, 24.129], [5.168, 1.791, 24.129], [3.381, 5.364, 24.121], [8.75, 3.572, 24.124], [6.966, 7.144, 24.125]]}, "structure_relaxed_in_r2scan": {"lattice_angstrom": [[8.936, 0.0, 0.0], [0.0, 8.936, 0.0], [-0.13, 0.319, 44.773]], "species": ["Zr", "Zr", "Zr", "Zr", "Zr", "Ge", "Ge", "Ge", "Ge", "Ge", "Ge", "Ge", "Ge", "Ge", "Ge", "Zr", "Zr", "Zr", "Zr", "Zr", "Zr", "Te", "Te", "Te", "Te", "Cd", "Cd", "Cd", "Cd", "Te", "Te", "Te", "Te", "Zn", "Zn", "Zn", "Zn", "Te", "Te", "Te", "Te", "Cd", "Cd", "Cd", "Cd", "Te", "Te", "Te", "Te", "Zn", "Zn", "Zn", "Zn", "Te", "Te", "Te", "Te", "Cd", "Cd", "Cd", "Cd", "Te", "Te", "Te", "Te", "Zn", "Zn", "Zn", "Zn", "Te", "Te", "Te", "Te", "Cd", "Cd", "Cd", "Cd", "Te", "Te", "Te", "Te", "Zn", "Zn", "Zn", "Te", "Te", "Te", "Te", "Te", "Zr", "Zr", "Zr", "Zr", "Zr", "Zn", "Ge", "Ge", "Ge", "Ge", "Ge", "Ge", "Ge", "Ge", "Ge", "Ge", "Zr", "Zr", "Zr", "Zr", "Zr", "Ge", "Ge", "Ge", "Ge", "Ge", "Ge", "Ge", "Ge", "Ge", "Ge", "Zr", "Zr", "Zr", "Zr", "Zr", "Ge", "Ge", "Ge", "Ge", "Ge", "Ge", "Ge", "Ge", "Ge", "Ge"], "cartesian_positions_angstrom": [[5.295, 5.945, -18.565], [8.871, 7.769, -18.549], [3.507, 0.583, -18.538], [1.717, 4.139, -18.524], [7.117, 2.383, -18.558], [6.173, 8.646, -17.87], [7.994, 5.027, -17.88], [4.397, 3.24, -17.835], [2.634, 6.833, -17.836], [0.853, 1.5, -17.797], [6.203, 4.173, -16.108], [8.059, 0.556, -16.031], [0.855, 5.985, -16.04], [2.676, 2.335, -15.804], [4.416, 7.734, -15.813], [7.097, 6.877, -15.781], [5.379, 1.443, -15.719], [1.759, 8.657, -15.685], [3.491, 5.004, -15.635], [-0.038, 3.243, -15.48], [7.908, 8.998, -13.356], [6.741, 2.653, -13.336], [2.005, 4.342, -13.121], [7.214, 6.228, -13.093], [1.791, 8.828, -12.753], [2.278, 2.271, -11.169], [2.028, 6.469, -11.147], [6.783, 1.398, -10.72], [6.664, 7.606, -10.702], [4.343, 6.68, -9.405], [4.458, 2.23, -9.359], [0.11, 2.274, -9.292], [8.918, 6.672, -9.218], [0.046, 0.017, -7.834], [-0.005, 4.459, -7.796], [4.416, -0.027, -7.874], [4.475, 4.484, -7.872], [6.702, 8.936, -6.376], [6.702, 4.468, -6.376], [2.234, 0.0, -6.376], [2.234, 4.468, -6.376], [6.702, 6.702, -4.653], [6.702, 2.234, -4.653], [2.234, 6.702, -4.653], [2.234, 2.234, -4.653], [8.936, 6.702, -2.929], [0.0, 2.234, -2.929], [4.468, 6.702, -2.929], [4.468, 2.234, -2.929], [0.0, 0.0, -1.464], [0.0, 4.468, -1.464], [4.468, 0.0, -1.464], [4.468, 4.468, -1.464], [6.702, 8.936, 0.0], [6.702, 4.468, 0.0], [2.234, 0.0, 0.0], [2.234, 4.468, 0.0], [6.702, 6.702, 1.724], [6.702, 2.234, 1.724], [2.234, 6.702, 1.724], [2.234, 2.234, 1.724], [8.936, 6.702, 3.447], [0.0, 2.234, 3.447], [4.468, 6.702, 3.447], [4.468, 2.234, 3.447], [0.0, 0.0, 4.912], [0.0, 4.468, 4.912], [4.468, 0.0, 4.912], [4.468, 4.468, 4.912], [6.702, 8.936, 6.376], [6.702, 4.468, 6.376], [2.234, 0.0, 6.376], [2.234, 4.468, 6.376], [6.59, 6.702, 8.089], [6.62, 2.24, 8.056], [2.171, 6.689, 8.15], [2.529, 2.241, 8.074], [0.084, 2.323, 9.629], [4.411, 6.811, 9.864], [4.594, 2.023, 9.978], [8.791, 6.608, 9.88], [4.861, 4.458, 10.665], [8.572, 9.003, 10.8], [8.739, 3.874, 11.778], [2.473, 2.685, 13.204], [6.0, 4.485, 13.32], [7.876, 0.797, 13.364], [4.272, 8.07, 13.453], [0.75, 6.285, 13.488], [8.701, 3.616, 14.588], [5.189, 1.758, 14.663], [3.363, 5.447, 14.693], [6.952, 7.129, 14.679], [1.614, 8.882, 14.706], [2.451, 2.709, 15.803], [6.962, 2.677, 16.692], [7.793, 5.34, 16.739], [6.121, 8.947, 16.747], [8.747, 7.986, 16.752], [5.157, 6.301, 16.751], [2.496, 7.163, 16.78], [4.491, 3.694, 16.783], [0.483, 1.628, 16.781], [1.457, 4.703, 16.789], [3.534, 0.729, 16.794], [0.688, 6.28, 18.945], [4.278, 8.029, 18.948], [2.487, 2.692, 18.88], [7.813, 0.891, 18.931], [6.094, 4.473, 18.93], [1.589, 8.948, 19.572], [5.158, 1.802, 19.576], [3.384, 5.357, 19.583], [8.745, 3.572, 19.578], [6.953, 7.151, 19.59], [8.74, 8.055, 21.358], [3.376, 0.901, 21.333], [1.601, 4.472, 21.342], [6.954, 2.688, 21.355], [5.172, 6.252, 21.365], [0.704, 1.792, 21.936], [4.265, 3.574, 21.952], [2.488, 7.154, 21.951], [7.857, 5.367, 21.95], [6.057, 8.946, 21.947], [7.838, 0.908, 24.082], [2.473, 2.692, 24.1], [0.725, 6.248, 24.108], [6.066, 4.47, 24.098], [4.275, 8.047, 24.089], [1.592, 8.949, 24.115], [5.16, 1.794, 24.11], [3.389, 5.361, 24.107], [8.757, 3.574, 24.102], [6.965, 7.149, 24.108]]}}], "notes_on_the_results": {"notes": ["in cell 1 the two interfaces together are rich in the semiconductor's anions, as the search could choose among a face's endings and add atoms; a real contact with fewer to draw on could have another barrier", "the search could add or remove atoms at the chemical potentials given, as if from a reservoir, and the interface energy includes what that gained; had the two crystals been their only source, with pure elements left over or the alloy's proportions shifted, the same cells would give 1.22 J/m², or less if those elements reacted in turn", "along (001) this ordered alloy is a stack of pure planes, and the search tried only three of each face's four endings, so which parent compound's layer meets the contact, and a surplus of up to a plane, may come from that limit or from only a slight preference"]}, "run_times": ["structure search with the learned potential PET-MAD (135 atoms): 875 s on 16 vCPUs (AMD EPYC).", "r²SCAN relaxation in our DFT code (135 atoms): 327 s on 16 vCPUs (Intel Xeon).", "r²SCAN single point in our DFT code (135 atoms): 332 s on 60 vCPUs (AMD EPYC)."]}